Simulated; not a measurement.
{"formula": "Na2CuP2O7", "space_group": "C2/c", "property": "phonon spectrum", "method": {"name": "harmonic phonons by finite displacements in r²SCAN", "program": "The DFT code for the forces and phonopy 4.13 for the interpolation, with our own scripts for the force constants and sums", "known_error": "In our tests of r²SCAN on magnetic insulators, mostly with a U, the highest optical frequency at Γ, without any longitudinal shift, was typically 1% from the measured one and at worst 35% (17 crystals), and the entropy, which lacks the spins' part, up to 22% too low (4)."}, "notes": ["The force constants are from frozen waves at 6 distinct wavevectors, on a superlattice that is at least 11 Å across.", "The LO–TO splitting is from Born charges and ε∞ found by perturbation theory with PBEsol+U, on the crystal as relaxed in PBEsol+U, with a U of 7 eV on Cu, so the longitudinal modes and the highest frequency are less sure than the rest.", "The optical frequencies at Γ are without the shift of the longitudinal modes.", "The sums over the modes are given whether or not the crystal survives to each temperature, and leave out anharmonicity, thermal expansion and the spins' part.", "An instability between the calculated wavevectors could be missed, as could a weak one to a uniform strain.", "The Debye temperature is that of a Debye spectrum with the same mean frequency, and can lie far from the usual one, which rests on the sound waves.", "The dispersion's lines are in the reciprocal axes of the conventional cell, and run from Γ up to the wave that doubles the primitive cell. A point with * is interpolated, which is least sure for the lowest branches, and can make a real mode imaginary. At ζ = 0 the longitudinal modes have their shift for that direction.", "Wavevectors q are in the reciprocal axes of the conventional cell.", "The remaining notes are on the crystal's structure and ground state.", "r²SCAN can choose the wrong magnetic order, or give one to a crystal that really has none."], "caution": "The crystal's structure or ground state is in some doubt; see the notes after the results.", "values": {"has_imaginary_modes": false, "highest_frequency_cm-1": 1233, "optical_frequencies_at_gamma_cm-1": [78, 79, 100, 101, 108, 111, 138, 142, 143, 147, 163, 164, 171, 181, 185, 187, 198, 206, 211, 224, 230, 234, 239, 244, 247, 248, 261, 279, 288, 292, 303, 318, 334, 345, 345, 354, 382, 386, 416, 458, 462, 469, 470, 520, 524, 532, 558, 559, 590, 596, 598, 635, 638, 762, 771, 889, 898, 971, 980, 1007, 1011, 1029, 1046, 1068, 1132, 1173, 1183, 1184, 1199], "highest_longitudinal_frequency_at_gamma_cm-1": 1228, "frequencies_at_zone_boundary_cm-1": {"q = (1/2, 1/2, 0)": [48, 64, 77, 86, 92, 99, 101, 111, 125, 143, 145, 151, 155, 156, 169, 174, 181, 184, 184, 198, 205, 211, 215, 215, 229, 230, 237, 241, 251, 263, 281, 294, 304, 306, 320, 325, 345, 347, 350, 381, 387, 420, 453, 471, 471, 474, 524, 525, 553, 556, 571, 575, 575, 610, 636, 639, 769, 772, 893, 896, 970, 982, 1018, 1018, 1036, 1056, 1060, 1121, 1174, 1176, 1201, 1232], "q = (1/2, 1/2, 1/2)": [48, 66, 68, 76, 82, 104, 109, 114, 126, 140, 147, 153, 154, 162, 164, 178, 180, 184, 188, 194, 202, 203, 205, 220, 228, 236, 244, 247, 249, 260, 284, 294, 303, 303, 322, 329, 338, 340, 364, 368, 398, 406, 460, 461, 471, 473, 523, 525, 547, 559, 570, 575, 599, 600, 634, 640, 766, 773, 890, 899, 972, 976, 1008, 1008, 1046, 1048, 1095, 1098, 1170, 1191, 1197, 1227], "q = (0, 0, 1/2)": [52, 52, 68, 68, 95, 95, 106, 106, 131, 131, 153, 153, 162, 162, 175, 175, 176, 176, 184, 184, 198, 198, 214, 214, 229, 229, 238, 238, 266, 266, 293, 293, 299, 299, 333, 333, 343, 343, 372, 372, 406, 406, 458, 458, 471, 471, 526, 526, 545, 545, 574, 574, 607, 607, 635, 635, 766, 766, 895, 895, 978, 978, 1012, 1012, 1056, 1056, 1124, 1124, 1178, 1178, 1196, 1196], "q = (1, 0, 0)": [56, 67, 76, 82, 91, 98, 102, 102, 123, 128, 146, 154, 156, 160, 162, 167, 177, 181, 189, 202, 206, 210, 214, 218, 229, 238, 243, 248, 252, 260, 285, 293, 297, 309, 317, 336, 339, 351, 354, 374, 392, 425, 458, 465, 469, 472, 523, 523, 537, 537, 574, 584, 605, 613, 637, 640, 769, 769, 884, 928, 966, 983, 1010, 1013, 1028, 1047, 1063, 1131, 1180, 1194, 1197, 1218], "q = (1, 0, 1/2)": [65, 65, 67, 67, 90, 90, 98, 98, 113, 113, 150, 150, 155, 155, 176, 176, 183, 183, 191, 191, 205, 205, 234, 234, 237, 237, 250, 250, 254, 254, 291, 291, 307, 307, 320, 320, 338, 338, 365, 365, 403, 403, 460, 460, 471, 471, 525, 525, 545, 545, 588, 588, 593, 593, 639, 639, 767, 767, 899, 899, 976, 976, 1016, 1016, 1052, 1052, 1100, 1100, 1192, 1192, 1201, 1201]}, "dispersion_cm-1": {"(ζ, 0, 0)": {"ζ = 0": [0, 0, 0, 79, 79, 100, 101, 108, 111, 138, 142, 144, 147, 163, 164, 171, 185, 187, 189, 203, 206, 211, 226, 230, 239, 242, 244, 248, 261, 262, 279, 288, 298, 303, 318, 334, 345, 346, 354, 382, 386, 416, 458, 462, 469, 472, 524, 525, 532, 559, 578, 596, 598, 609, 635, 638, 762, 771, 889, 927, 971, 982, 1007, 1011, 1029, 1046, 1068, 1132, 1183, 1184, 1199, 1213], "ζ = 1/2*": [33, 39, 67, 76, 87, 97, 104, 105, 119, 129, 142, 147, 148, 163, 164, 171, 173, 188, 192, 204, 205, 218, 221, 227, 232, 233, 244, 247, 254, 265, 281, 292, 296, 307, 318, 336, 340, 349, 355, 378, 390, 420, 458, 463, 470, 472, 523, 525, 534, 546, 577, 588, 604, 610, 638, 638, 766, 770, 887, 927, 968, 983, 1009, 1012, 1028, 1047, 1065, 1132, 1179, 1191, 1198, 1216], "ζ = 1": [56, 67, 76, 82, 91, 98, 102, 102, 123, 128, 146, 154, 156, 160, 162, 167, 177, 181, 189, 202, 206, 210, 214, 218, 229, 238, 243, 248, 252, 260, 285, 293, 297, 309, 317, 336, 339, 351, 354, 374, 392, 425, 458, 465, 469, 472, 523, 523, 537, 537, 574, 584, 605, 613, 637, 640, 769, 769, 884, 928, 966, 983, 1010, 1013, 1028, 1047, 1063, 1131, 1180, 1194, 1197, 1218]}, "(0, ζ, 0)": {"ζ = 0": [0, 0, 0, 78, 79, 100, 101, 108, 112, 138, 142, 143, 147, 163, 164, 171, 181, 187, 195, 198, 206, 212, 224, 230, 234, 239, 244, 247, 259, 261, 287, 288, 292, 303, 327, 334, 345, 345, 354, 386, 390, 422, 458, 467, 469, 470, 520, 524, 532, 558, 559, 590, 596, 598, 637, 638, 768, 771, 889, 898, 971, 980, 1011, 1029, 1034, 1046, 1069, 1132, 1173, 1183, 1199, 1228], "ζ = 1/2*": [47, 67, 71, 89, 91, 97, 108, 115, 121, 137, 150, 151, 151, 162, 164, 168, 175, 188, 196, 199, 201, 208, 217, 221, 226, 226, 239, 241, 243, 268, 283, 291, 305, 306, 320, 324, 346, 347, 349, 381, 386, 421, 453, 470, 471, 474, 524, 524, 546, 556, 572, 575, 581, 611, 634, 640, 767, 775, 890, 898, 970, 982, 1015, 1021, 1036, 1055, 1061, 1121, 1169, 1184, 1198, 1233], "ζ = 1": [56, 67, 76, 82, 91, 98, 102, 102, 123, 128, 146, 154, 156, 160, 162, 167, 177, 181, 189, 202, 206, 210, 214, 218, 229, 238, 243, 248, 252, 260, 285, 293, 297, 309, 317, 336, 339, 351, 354, 374, 392, 425, 458, 465, 469, 472, 523, 523, 537, 537, 574, 584, 605, 613, 637, 640, 769, 769, 884, 928, 966, 983, 1010, 1013, 1028, 1047, 1063, 1131, 1180, 1194, 1197, 1218]}, "(0, 0, ζ)": {"ζ = 0": [0, 0, 0, 78, 79, 100, 101, 108, 111, 138, 142, 143, 147, 163, 164, 171, 181, 185, 187, 199, 206, 211, 225, 230, 238, 239, 244, 248, 249, 261, 279, 288, 303, 317, 318, 334, 345, 349, 365, 382, 386, 416, 458, 462, 469, 471, 524, 527, 532, 558, 559, 596, 598, 604, 635, 638, 762, 771, 889, 902, 971, 986, 1007, 1011, 1046, 1068, 1117, 1132, 1179, 1183, 1184, 1199], "ζ = 1/4*": [28, 38, 61, 77, 82, 89, 103, 105, 121, 136, 148, 150, 152, 161, 163, 173, 182, 186, 193, 193, 205, 205, 211, 224, 228, 233, 240, 246, 253, 267, 289, 291, 301, 307, 324, 335, 337, 357, 361, 379, 394, 414, 457, 461, 470, 471, 525, 526, 536, 555, 564, 586, 604, 605, 635, 638, 763, 769, 891, 900, 972, 983, 1010, 1012, 1049, 1064, 1118, 1130, 1179, 1179, 1191, 1199], "ζ = 1/2": [52, 52, 68, 68, 95, 95, 106, 106, 131, 131, 153, 153, 162, 162, 175, 175, 176, 176, 184, 184, 198, 198, 214, 214, 229, 229, 238, 238, 266, 266, 293, 293, 299, 299, 333, 333, 343, 343, 372, 372, 406, 406, 458, 458, 471, 471, 526, 526, 545, 545, 574, 574, 607, 607, 635, 635, 766, 766, 895, 895, 978, 978, 1012, 1012, 1056, 1056, 1124, 1124, 1178, 1178, 1196, 1196]}}, "density_of_states": {"bin_width_cm-1": 100, "percent_of_modes": [8, 20, 17, 12, 7, 10, 4, 3, 2, 3, 7, 5, 2]}, "mean_frequency_cm-1": 458, "mean_frequency_by_element_cm-1": {"Na": 197, "Cu": 209, "P": 637, "O": 518}, "debye_temperature_of_the_mean_frequency_K": 879, "widest_gap_cm-1": 121, "branch_groups": [{"branches": 30, "range_cm-1": [0, 271], "kinetic_energy_percent": {"O": 38, "Na": 38, "Cu": 15, "P": 10}}, {"branches": 12, "range_cm-1": [277, 425], "kinetic_energy_percent": {"O": 73, "Cu": 11, "P": 10}}, {"branches": 4, "range_cm-1": [453, 474], "kinetic_energy_percent": {"O": 81, "P": 18}}, {"branches": 8, "range_cm-1": [520, 614], "kinetic_energy_percent": {"O": 76, "P": 21}}, {"branches": 2, "range_cm-1": [633, 641], "kinetic_energy_percent": {"O": 84, "P": 15}}, {"branches": 2, "range_cm-1": [762, 775], "kinetic_energy_percent": {"O": 58, "P": 42}}, {"branches": 2, "range_cm-1": [884, 928], "kinetic_energy_percent": {"O": 78, "P": 22}}, {"branches": 2, "range_cm-1": [966, 987], "kinetic_energy_percent": {"O": 96}}, {"branches": 6, "range_cm-1": [1007, 1137], "kinetic_energy_percent": {"O": 66, "P": 34}}, {"branches": 4, "range_cm-1": [1168, 1233], "kinetic_energy_percent": {"O": 57, "P": 43}}], "zero_point_energy_meV_per_atom": 85.2, "vibrational_free_energy_meV_per_atom": {"50 K": 85, "100 K": 83, "200 K": 74, "298 K": 59, "600 K": -21, "1000 K": -180}, "vibrational_entropy_J_per_K_mol_atoms": {"50 K": 1.4, "100 K": 4.9, "200 K": 12.2, "298 K": 18.3, "600 K": 32.0, "1000 K": 43.7}, "isochoric_heat_capacity_J_per_K_mol_atoms": {"50 K": 2.9, "100 K": 7.6, "200 K": 13.6, "298 K": 17.0, "600 K": 21.8, "1000 K": 23.7}, "isochoric_specific_heat_at_298_K_J_per_g_K": 0.72, "mean_on_site_force_constant_N_per_m": {"Na": 58, "Cu": 231, "P": 1016, "O": 360}, "rms_displacement_along_one_axis_at_298_K_Å": {"Na": 0.116, "Cu": 0.101, "P": 0.085, "O": 0.113}, "rms_displacement_along_one_axis_at_0_K_Å": {"Na": 0.065, "Cu": 0.045, "P": 0.043, "O": 0.061}, "rms_displacement_by_axis_at_298_K_Å": {"Na": {"a": 0.13, "b": 0.109, "c": 0.115}, "Cu": {"a": 0.095, "b": 0.109, "c": 0.102}, "P": {"a": 0.086, "b": 0.084, "c": 0.09}, "O": {"a": 0.108, "b": 0.118, "c": 0.122}}}, "structure": {"cell": {"a": 14.594, "b": 5.749, "c": 7.984, "beta": 114.61}, "sites": [["Na", "8f", 0.2289, 0.1397, 0.2984], ["Cu", "4a", 0, 0, 0], ["P", "8f", 0.1052, 0.342, 0.8443], ["O", "4e", 0, 0.5179, 0.25], ["O", "8f", 0.1015, 0.2159, 0.0101], ["O", "8f", 0.1086, 0.1687, 0.6996], ["O", "8f", 0.1892, 0.4848, 0.3985]], "relaxed_in": "r²SCAN", "starting_structure": "a measured one from the Crystallography Open Database"}, "ground_state": {"method": "r²SCAN", "program": "dft", "energy_above_hull_meV_per_atom": 0, "magnetic_order": "antiferromagnetic"}, "notes_on_the_results": {"notes": ["The zone's boundary is listed only where a wave doubles the cell. The softest mode there has 52% of its kinetic energy on Cu and 42% on O. Cu moves furthest.", "The forces are those of its calculated antiferromagnetic order at 0 K.", "The remaining notes are on the crystal's structure and ground state.", "Without a U, the gap in r²SCAN of a compound with moments on an open d shell can be several times too narrow."]}, "run_times": {"this_property": ["r²SCAN single point, 174 runs (spin-polarised): from 16 s (24 atoms, 96 k-points) to 1.7 min (48 atoms, 48 k-points) on 16 vCPUs (AMD EPYC), summing to 3.0 h.", "PBEsol+U single point, 3 runs (24 atoms, spin-polarised): from 8 s (36 k-points) to 21 s (135 k-points) on 16 vCPUs (AMD EPYC), summing to 40 s.", "PBEsol+U single point, 2 runs (24 atoms, 24 k-points, spin-polarised, light settings): 13 to 14 s each on 4 vCPUs (AMD EPYC).", "PBEsol+U search for the lowest filling of the orbitals, 2 runs (24 atoms, 12 k-points, spin-polarised, light settings): 14 to 15 s each on 4 vCPUs (AMD EPYC).", "PBEsol+U relaxation (24 atoms, 36 k-points, spin-polarised, 7 steps): 21 s on 16 vCPUs (AMD EPYC).", "PBEsol+U single point with band energies, 2 runs (24 atoms, 135 k-points, spin-polarised): 29 s (bands at 153 k-points) and 34 s (bands at 92 k-points) on 16 vCPUs (AMD EPYC).", "PBEsol+U DFPT permittivity and Born charges with their ground state (24 atoms, 48 k-points, further k-points of its own for the field's response, spin-polarised): 65 s on 16 vCPUs (AMD EPYC).", "phonopy, phonon spectrum and thermal properties from given force constants (24 atoms): 11 s on 4 vCPUs (AMD EPYC).", "phonopy, phonon density of states from given force constants (24 atoms): 5 s on 4 vCPUs (AMD EPYC).", "phonopy, phonon dispersion from given force constants (24 atoms): 2 s on 4 vCPUs (AMD EPYC).", "Together these used 48 vCPU-hours."]}}